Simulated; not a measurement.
{"step": "CNH* → NH* + C*", "face": "D0₂₃-ZrAl₃(110)", "about": "Part of a network of reactions for the thermal atomic layer deposition of ZrAl3 on itself. The slab was cut from the crystal at rev-vdW-DF2's lattice (a = 4.007, c = 17.296 Å), and is 8.6 Å thick, with its lowest 57% of atoms held and Al outermost. In rev-vdW-DF2 it had the lowest surface energy of 26 endings of 5 low-index faces that aren't polar, each in its smallest cell, at chemical potentials midway between those of the film's equilibria with its two neighbouring solids. In rev-vdW-DF2's tests of this slab with Cl, CO and an adatom, a finer k-mesh than the energies' moved an energy of adsorption by up to 0.03 eV (1.9%), a wider cell (where the site was the same) by 0.01 eV (0.7%), and more held layers by 0.05 eV (3.6%), where the percentages are of those energies' mean size. The film is taken to be this form of the crystal, though it may grow in another, or be amorphous.", "method": "Plane-wave PAW DFT in our DFT code. rev-vdW-DF2 made the structures and vibrations, from starts that learned potentials proposed, and r²SCAN+rVV10, optB88-vdW and RPBE are single points on those structures. optB88-vdW is close kin to rev-vdW-DF2, so their agreement shows little, and RPBE has no dispersion, so it binds large fragments too weakly. A star marks what is adsorbed. Each fragment is alone in its cell on a clean face, where a film that grows is crowded and rough. Energies are electronic, with no zero-point energy unless they say so. The slab is Al66Zr18, with its lowest 48 atoms held, in a cell of 1.47 nm² by 25 Å, with a dipole correction. Its k-mesh is 2×2 shifted for structures and 3×3 shifted for energies, which are extrapolated from a Gaussian smearing of 0.2 eV. Each energy had a search for lower electronic states. rev-vdW-DF2's also tested for a magnet, and the other methods have spin only where it found one. Wavenumbers are with the slab held still, so by the reduced mass the stretch of a bond to one of its atoms is too low, by up to about half where that atom is much the lighter. Reactants and products are each at their lowest found, and apart, from runs that aren't among those timed here. Atoms count as bonded within 1.22 times the sum of their covalent radii plus 0.1 Å, and hollows of different stacking aren't told apart.", "search": "The learned potential PET-MAD began 18 scans and 40 guesses with the bonds half made, and refined the lowest, which it also tried at 24 other places. Another learned potential climbed from 32 copies of the lowest tops. DFT tried 3 of the lowest paths, and a lower one may exist. Moves between sites and conformers are taken to be faster than the step. One calculator jumped between all these structures, which is the likely cause of any warning on its trajectory's energy.", "known_errors": ["Against 15 barriers of small molecules on Ru, Rh, Ir and NiAl, derived from measurements (three are those of functionals that match molecular beams, one of them RPBE), the mean absolute error was 0.41 eV (46% of the mean size) in rev-vdW-DF2, 0.50 (55%) in r²SCAN+rVV10, 0.35 (39%) in optB88-vdW and 0.16 (18%) in RPBE. On average rev-vdW-DF2 put the 7 from the gas 0.56 eV (77%) too low, the 5 splittings on the surface 0.29 eV (31%) too low and the 3 recombinations 0.28 eV (22%) too high. In rev-vdW-DF2, 29 differences between them of over 0.2 eV (0.87 on average) were 58% off, and 86% had the right sign. So rev-vdW-DF2 missed our pass mark (0.2 eV and 25%, with differences under 50% off and 85% right in sign). RPBE met it. Trends between faces are barely tested. No measured case had a halogen, a precursor or a large ligand, or was on Mo or a silicide.", "A random 162 steps were searched again on PET-MAD alone, about three times as hard and from another seed. In rev-vdW-DF2 its top was over 0.1 eV lower (about 14% of a typical barrier) in 24, and that much higher in 11. Only 10 of the lower ones were converged saddles that lead to the products, and those were at most 0.5 eV lower.", "As a test of the program alone, VASP made r²SCAN+rVV10 single points on the same structures for 1099 steps of smaller fragments without spin. Its barriers differed from our DFT code's by a mean 0.004 eV (0.6% of their mean size), and by at most 0.03."], "outcome": "The top is a saddle that was converged on DFT's forces, with a negative curvature along its mode. DFT relaxations from its two sides gave the structures before and after it. Those could stop at 0.05 eV/Å, so either may be a shelf and no true minimum.", "top_above_the_reactants_eV": {"rev-vdW-DF2": 0.54, "r²SCAN+rVV10": 0.51, "optB88-vdW": 0.47, "RPBE": 0.48, "range": "0.07 eV, 14% of their mean size (0.07 eV without RPBE)"}, "reaction_energy_eV": {"rev-vdW-DF2": -1.04, "r²SCAN+rVV10": -1.21, "optB88-vdW": -1.19, "RPBE": -1.01, "range": "0.20 eV, 18% of their mean size (0.17 eV without RPBE)", "signs": "agree"}, "rates": {"about": "By transition-state theory, at kT/h over the highest in free energy of the top and the two sides, with no tunnelling, diffusion or count of equivalent paths. Where two fragments meet, a constant is per site, and is to be multiplied by both coverages. The adsorbate's atoms vibrate harmonically on a rigid slab, with imaginary modes and those under 50 cm⁻¹ raised to that, which understates the entropy of what is loosely bound.", "°C": [200, 300, 400], "forward": {"rev-vdW-DF2_zero_point_change_to_the_top_eV": -0.08, "rev-vdW-DF2_prefactor_over_the_top_at_300_°C_per_s": "9.1e+12", "log10_rate_constant_per_s": {"rev-vdW-DF2": [8.0, 8.9, 9.6], "r²SCAN+rVV10": [8.3, 9.2, 9.8], "optB88-vdW": [8.7, 9.5, 10.1], "RPBE": [8.6, 9.5, 10.0], "range": [0.7, 0.6, 0.5], "range_without_RPBE": [0.7, 0.6, 0.5]}}, "backward": {"rev-vdW-DF2_zero_point_change_to_the_top_eV": -0.03, "rev-vdW-DF2_prefactor_over_the_top_at_300_°C_per_s": "6.4e+12", "log10_rate_constant_per_s": {"rev-vdW-DF2": [-3.7, -0.8, 1.2], "r²SCAN+rVV10": [-5.3, -2.1, 0.2], "optB88-vdW": [-4.6, -1.5, 0.6], "RPBE": [-2.7, 0.0, 2.0], "range": [2.6, 2.1, 1.8], "range_without_RPBE": [1.6, 1.3, 1.0]}}}, "in_rev-vdW-DF2": {"apart": {"CNH*": "C to 2 Al and 1 Zr; N to 1 Al and 1 Zr", "C*": "C to 2 Al and 2 Zr", "NH*": "N to 2 Al and 1 Zr"}, "along_the_path": {"before": {"eV_against_the_top_on_the_structures_mesh": -0.51, "parting_C1–N2_Å": 1.5, "bonded": "C to 3 Al and 1 Zr; N to 2 Al"}, "top": {"eV_against_the_top_on_the_structures_mesh": 0.0, "parting_C1–N2_Å": 2.05, "bonded": "C to 3 Al and 1 Zr; N to 2 Al"}, "after": {"eV_against_the_top_on_the_structures_mesh": -0.83, "parting_C1–N2_Å": 3.06, "bonded": "C to 3 Al and 1 Zr; N to 2 Al"}}, "at_the_top": {"bonds_to_the_slab_Å": {"C1–Al(s)": [2.02, 2.04, 2.17], "C1–Zr(s)": [2.2], "N2–Al(s)": [1.87, 1.92]}, "own_bonds_Å": {"N2–H3": 1.02}, "bader_charge_e": -3.22, "bader_charges_e": {"C1": -1.99, "N2": -1.61, "H3": 0.38}, "work_function_eV": {"clean": 4.21, "with_it": 4.02}, "d_band_centre_of_the_bonded_atoms_when_clean_eV": 1.24, "largest_move_of_a_slab_atom_Å": 0.43, "wavenumbers_cm-1": "415i 299 417 447 493 528 608 856 3419", "structure_Å": "C1 0.00 0.00 0.02; N2 -1.80 0.24 0.99; H3 -1.53 -0.06 1.93; Zr(s) 1.05 1.25 -1.45; Al(s) -0.89 -1.03 -1.48; Al(s) -1.20 1.80 0.15; Al(s) 1.57 -1.30 -0.07; Al(s) -3.29 -0.51 0.05"}}, "run_times": ["a search for a fragment's poses with the learned potential PET-MAD (87 atoms): 210 s on 16 vCPUs (AMD EPYC).", "a search for a step's saddles with the learned potential PET-MAD (87 atoms): 592 s on 16 vCPUs (Intel Xeon).", "rev-vdW-DF2 search for a saddle and its ends in our DFT code, with the learned potential PET-MAD choosing the steps (87 atoms): 547 s on 16 vCPUs (AMD EPYC).", "rev-vdW-DF2 relaxation of a slab in our DFT code (84 atoms): 34 s on 16 vCPUs (Intel Xeon).", "rev-vdW-DF2 single point on a slab in our DFT code, with a search for lower electronic states, 3 runs (84 to 87 atoms): 63 to 301 s each on 16 vCPUs (AMD EPYC, Intel Xeon).", "r²SCAN+rVV10 single point on a slab in our DFT code, with a search for lower electronic states, 2 runs (84 to 87 atoms): 99 to 461 s each on 16 vCPUs (AMD EPYC, Intel Xeon).", "optB88-vdW single point on a slab in our DFT code, with a search for lower electronic states, 2 runs (84 to 87 atoms): 56 to 57 s each on 16 vCPUs (AMD EPYC, Intel Xeon).", "RPBE single point on a slab in our DFT code, with a search for lower electronic states, 2 runs (84 to 87 atoms): 31 to 37 s each on 16 vCPUs (AMD EPYC, Intel Xeon).", "searches for saddles and their ends with a learned potential, and not DFT (87 atoms): 15 s on one shared H100.", "rev-vdW-DF2 force constants of an adsorbate by finite differences in our DFT code (87 atoms): 426 s on 16 vCPUs (Intel Xeon)."]}